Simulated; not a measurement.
{"formula": "Sn2Se3", "space_group": "Pnma", "property": "band gap", "method": {"name": "HSE06, without phonons or spin–orbit coupling, but for the values that name the coupling", "program": "dft", "known_error": "In our tests on 150 semiconductors to which it gave 1 to 4 eV, HSE06 missed the measured gap by 0.3 eV on average, and was up to about 1 eV too narrow in ionic ones."}, "notes": ["HSE06's band edges were sought on its k-mesh, at points where the ground state's bands lie at or near their edges, and where its own levels pointed to a narrower gap. So a place that symmetry doesn't fix is usually taken from those bands, and is only rough.", "The change that spin–orbit coupling makes to the gap is from HSE06 made self-consistent with it.", "Coordinates of k are in the reciprocal axes of the conventional cell."], "values": {"band_gap_eV": 1.0, "gap_type": "indirect", "valence_top_at": "near k = (0, 0.13, 0)", "conduction_bottom_at": "near k = (0, 0.37, 0)", "least_direct_gap_eV": 1.25, "least_direct_gap_at": "near k = (0.28, 0, 0.35)", "band_gap_with_spin_orbit_eV": 0.98, "least_direct_gap_with_spin_orbit_eV": 1.23}, "structure": {"cell": {"a": 13.874, "b": 3.88, "c": 10.374}, "sites": [["Sn", "4c", 0.041, 0.25, 0.1549], ["Sn", "4c", 0.3463, 0.25, 0.9415], ["Se", "4c", 0.026, 0.25, 0.6835], ["Se", "4c", 0.2111, 0.25, 0.2705], ["Se", "4c", 0.3842, 0.25, 0.4943]], "relaxed_in": "r²SCAN+rVV10", "starting_structure": "a calculated one from the Alexandria database"}, "ground_state": {"method": "r²SCAN+rVV10", "program": "dft", "energy_above_hull_meV_per_atom": 32, "band_gap_eV": 0.67, "band_gap_with_spin_orbit_eV": 0.65, "magnetic_order": "none"}, "notes_on_the_results": {"notes": ["The remaining notes are on the crystal's structure and ground state.", "Another structure of this formula, one built by analogy with a form of Sn₂S₃, in space group Pnma too but with its atoms arranged differently, lies 26 meV per atom below the crystal."]}, "run_times": {"this_property": ["HSE06 single point with band energies (20 atoms, 32 k-points, bands at 7 k-points): 58 s on 32 vCPUs (AMD EPYC).", "HSE06 single point with band energies (20 atoms, 10 k-points, bands at 3 k-points): 33 s on 16 vCPUs (AMD EPYC).", "HSE06+SOC single point with band energies (20 atoms, 10 k-points, bands at 3 k-points): 2.9 min on 32 vCPUs (AMD EPYC).", "Together these used 2.2 vCPU-hours."]}}